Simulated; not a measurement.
{"formula": "KCaPdF6", "space_group": "Imma", "property": "magnetic ground state among collinear orders", "method": {"name": "r²SCAN", "program": "dft", "known_error": "On insulators without a U in our tests, it told rightly whether a magnet has a net moment or is an antiferromagnet in 124 of 135, missed measured ordered moments by 0.4 μB on average, and gave an order to 9 of 22 that really have none. Its competing phases and elements may have used any of our builds. Put on one zero, their energies agreed within 0.13 meV per atom in nine of ten, but about one magnetic run in fifty ended in another state."}, "notes": ["The moments are spins alone, and a site's is that within a sphere whose radius is about 0.4 of its atom's shortest bond."], "caution": "Some of these results are doubtful; see the notes after them.", "structure": {"cell": {"a": 7.29, "b": 7.611, "c": 10.13}, "sites": [["K", "4e", 0, 0.25, 0.6488], ["Ca", "4c", 0.25, 0.25, 0.25], ["Pd", "4a", 0, 0, 0], ["F", "4e", 0, 0.25, 0.0975], ["F", "4e", 0, 0.25, 0.3742], ["F", "16j", 0.189, 0.0357, 0.8659]], "relaxed_in": "r²SCAN", "starting_structure": "a calculated one from the Alexandria database"}, "values": {"magnetic_order": "antiferromagnetic", "kind_of_order_is_decided_in_this_method": true, "net_moment_μB_per_formula_unit": 0.0, "site_moments_μB": {"Pd": [0.6, -0.6]}, "list_of_orders": [{"order": "the ground state's order (spins opposed in all of the Pd–Pd pairs at 3.77 Å, all at 6.26 Å and none at 7.31 Å)", "energy_meV_per_magnetic_atom": -29}, {"order": "spins opposed in all of the Pd–Pd pairs at 3.77 Å, half at 6.26 Å and 3/5 at 7.31 Å", "energy_meV_per_magnetic_atom": -29}, {"order": "spins opposed in all of the Pd–Pd pairs at 3.77 Å, none at 6.26 Å and 4/5 at 7.31 Å", "energy_meV_per_magnetic_atom": -29}, {"order": "spins opposed in half of the Pd–Pd pairs at 3.77 Å, half at 6.26 Å and 3/5 at 7.31 Å", "energy_meV_per_magnetic_atom": -15.0}, {"order": "parallel spins", "energy_meV_per_magnetic_atom": 0}]}, "ground_state": {"method": "r²SCAN", "program": "dft", "energy_above_hull_meV_per_atom": 62}, "notes_on_the_results": {"notes": ["By their coarse meshes of k-points, the list's energies can be several meV off.", "Spins are opposed in all of the Pd–Pd pairs at 3.81 Å. The spins form alternating (011) layers, 3.0 Å apart.", "This is the lowest state found from ten collinear starts. The list's distances and energies, per Pd, are from rougher runs with fewer k-points, on the structure relaxed from parallel spins. With the two compared states relaxed and with the full k-points, this state lies 35 meV per Pd below parallel spins. The list leaves out further states, from −15.0 up.", "Without a U, the gap in r²SCAN of a compound with moments on an open d shell can be several times too narrow."]}}